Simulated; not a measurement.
{"formula": "WMoSe4", "space_group": "P-6m2", "property": "point defect", "of": {"defect": "Nb on W's site"}, "method": {"name": "r²SCAN+rVV10 supercell at one k-point, searched from several starting structures in PBEsol, corrected for its size, and set against HSE06's band edges", "program": "VASP 6.6.1, with our DFT code for the band edges and the permittivity, and pydefect 0.10.1 for the correction", "known_error": "Twenty-four acceptors' levels were 0.26 eV from measured ones on average, and mostly too deep; formation energies were 0.5 eV off for Schottky and Frenkel pairs, nearly all in halides, and a like calculation of neutral oxygen vacancies was 0.8 eV off."}, "notes": ["Charges from +1 to −1 were calculated, in a supercell of 54 atoms whose images lie 9.9 Å apart. There, at one mean-value k-point, away from Γ, VASP relaxed eight defect structures with PBEsol, and then, with r²SCAN+rVV10, the best at each charge that the defect held. A relaxation stops, often at its first step in the second functional, once it is predicted to gain under 4 meV more in the first or 8 meV in the second, and that gain is counted. One that runs out of steps may have up to 50 meV left. The size correction (after Kumagai and Oba) uses a static permittivity of 6.6 to 15.5 by axis.", "Where Nb has a partly filled d or f shell, its levels are less sure, since r²SCAN misplaces such a shell.", "Only the nearest neighbours are listed, so longer bonds may be left out."], "caution": "The crystal's structure or ground state is in some doubt; see the notes after the results.", "structure": {"cell": {"a": 3.302, "c": 13.122}, "sites": [["W", "1a", 0, 0, 0], ["Mo", "1d", "1/3", "2/3", 0.5], ["Se", "2g", 0, 0, 0.3736], ["Se", "2h", "1/3", "2/3", 0.1269]], "relaxed_in": "r²SCAN+rVV10", "starting_structure": "a calculated one from the Alexandria database"}, "values": {"host_band_gap_eV": 1.42, "stable_charges": [0, -1], "transition_levels": [{"charges": "0/-1", "above_valence_band_eV": 0.09, "below_conduction_band_eV": 1.33, "kind": "shallow acceptor"}], "formation_energy_with_fermi_level_at_valence_band_top_eV": {"0": 0.39, "-1": 0.48}, "formation_energy_with_fermi_level_in_mid_gap_eV": -0.23, "growth_for_these_energies": {"favours_the_defect": "most", "chemical_potentials_from_elements_at_0_K_eV": {"Nb": -2.67, "W": -1.5}, "in_equilibrium_with": ["solid MoSe₂ from the Materials Project", "solid NbSe₂ from the Materials Project"]}}, "ground_state": {"method": "r²SCAN+rVV10", "program": "our DFT code", "energy_above_hull_meV_per_atom": 1, "magnetic_order": "none"}, "notes_on_the_results": {"notes": ["Aligned by the mean electrostatic potential, HSE06's valence-band top lies 0.20 eV below r²SCAN+rVV10's, and its conduction-band bottom 0.20 eV above r²SCAN+rVV10's, whose gap is 1.02 eV with the supercell's settings. These values leave out spin–orbit coupling, which narrows the ground state's gap by 0.06 eV. Unless it is said below, a deep level stays put while those edges move, so its depth changes by that edge's shift.", "The level (0/−1) is shallow: no deeper state of its hole was found by a search that began in PBEsol, and a hydrogen-like model with a calculated band mass of 0.89 free-electron masses binds it by roughly 0.089 eV.", "At a charge of −1, it has 6 Se at 2.57 Å, where W had 6 Se at 2.53 Å.", "These energies put the crystal 1 meV per atom above its competing phases of other formulas, which is within the functional's error, so it is taken as level with them, which narrows the chemical potentials' range or fixes them.", "With the Fermi level less than 0.94 eV below the conduction-band bottom its energy is below zero, so it would form until it had pushed the Fermi level back.", "The remaining notes are on the crystal's structure and ground state.", "At its size, the gap in r²SCAN+rVV10 is typically 20 to 40% too narrow, by our tests, and can be under half the real one."]}, "run_times": {"this_property": ["Our DFT code, r²SCAN single point, 2 runs (6 atoms): 7 s (98 k-points) and 10 s (363 k-points) on 4 vCPUs (AMD EPYC).", "Our DFT code, r²SCAN single point with band energies, 3 runs (6 atoms): from 7 s (98 k-points, bands at 70 k-points) to 16 s (98 k-points, bands at 18 k-points) on 4 vCPUs, summing to 30 s.", "Our DFT code, HSE06 single point with band energies (6 atoms, 128 k-points, bands at 2 k-points): 35 s on 16 vCPUs (AMD EPYC).", "Our DFT code, r²SCAN DFPT Γ-point phonons, permittivity and Born charges with their ground state (6 atoms, 300 k-points, further k-points of its own for the field's response): 34 s on 16 vCPUs (AMD EPYC).", "pydefect, finite-size charge corrections, 7 runs: 2 to 3 s each on 4 vCPUs (AMD EPYC), summing to 17 s.", "Its runs, timed or not, include those on the perfect crystal, and any on an element, but not those behind its hull of competing phases."]}}